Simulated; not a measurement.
{"formula": "AmGeF7", "space_group": "P2_1", "property": "effective masses", "method": {"name": "r²SCAN without spin–orbit coupling or phonons, as the bare bands' conductivity masses, averaged over each edge's carriers at 300 K", "program": "The DFT code and BoltzTraP2 26.3.1"}, "notes": ["A carrier's mass is the harmonic mean over directions.", "The distance to the next band is the least at one k-point, among the states within 0.1 eV of the edge.", "A density-of-states mass is that of one band with both spins which would hold as many carriers.", "The moments are held in their order, which a real crystal may have lost at 300 K. Another order, even of nearly the same energy, can halve or double a heavy mass.", "Values are capped at 50 mₑ. A heavier mass is only rough, and the interpolation's noise can make it far too light.", "In reality an actinide's 5f bands are much changed by spin–orbit coupling and by correlation, which are left out, so the figures for any edge that is made of them are only a rough guide.", "The remaining notes are on the crystal's structure and ground state.", "Nearly all the compounds of Am from which the hull is built are copies of like elements' compounds, so a missing competing phase is likelier than usual.", "A partly filled 5f shell has several states in r²SCAN, and a calculation can end in one that is up to 0.1 eV per atom above the lowest, with another gap and another ranking of the magnetic orders. In our tests against measurement, r²SCAN bound trivalent americium too weakly, by about 0.8 eV for each Am atom, and tetravalent by 0.4. So it can make americium divalent where it really isn't.", "The ground state's moments on americium are the spins alone, without the orbital moments that spin–orbit coupling brings. In trivalent americium, the usual kind, the orbital moment cancels the spin, so americium may really have no moment.", "r²SCAN puts the filled 5f levels of americium too high and the empty ones too low, so the real gap may be much wider than r²SCAN's, as it was by 1.5 to 2 eV in our tests of three dioxides.", "The ground state's two gaps alone don't show whether spin–orbit coupling has inverted the bands.", "With spin–orbit coupling a gap in r²SCAN is usually too narrow, unless the bands are inverted, so it needn't be nearer the real one than the gap without.", "r²SCAN can choose the wrong magnetic order, or give one to a crystal that really has none."], "caution": "Some of these results are doubtful; see the notes after them.", "values": {"electron_mass_mₑ": "over 50", "electron_masses_by_direction_mₑ": {"along b": 40, "at 5° from [101]": "over 50", "at 21° from [10−1]": "over 50"}, "electron_density_of_states_mass_mₑ": 13, "effective_density_of_conduction_states_at_300_K_per_cm3": 1.1e+21, "conduction_bottom_at": "Γ", "distance_to_the_next_conduction_band_of_its_spin_eV": 0.0, "distance_to_the_conduction_bottom_of_the_other_spin_eV": 2.57, "hole_mass_mₑ": "over 50", "hole_masses_by_direction_mₑ": {"along b": 39, "at 20° from c": "over 50", "at 20° from the normal to the bc plane": "over 50"}, "hole_density_of_states_mass_mₑ": 20, "effective_density_of_valence_states_at_300_K_per_cm3": 2.3e+21, "valence_top_at": "Γ", "distance_to_the_next_valence_band_of_its_spin_eV": 0.0, "distance_to_the_valence_top_of_the_other_spin_eV": "over 3"}, "structure": {"cell": {"a": 6.095, "b": 5.398, "c": 8.05, "beta": 102.1}, "sites": [["Am", "2a", 0.1599, 0, 0.1895], ["Ge", "2a", 0.3092, 0.0159, 0.7217], ["F", "2a", 0.0875, 0.6312, 0.0439], ["F", "2a", 0.0956, 0.7839, 0.7147], ["F", "2a", 0.098, 0.256, 0.695], ["F", "2a", 0.2723, 0.0002, 0.4947], ["F", "2a", 0.3495, 0.0349, 0.949], ["F", "2a", 0.4842, 0.754, 0.274], ["F", "2a", 0.4719, 0.2869, 0.2583]], "relaxed_in": "r²SCAN", "starting_structure": "a guess, made by putting other elements into another crystal's structure, with its cell estimated from like compounds, by learned potentials and a fit to DFT's volumes"}, "ground_state": {"method": "r²SCAN", "program": "dft", "energy_above_hull_meV_per_atom": 0, "magnetic_order": "ferromagnetic", "kind_of_order_is_decided_in_this_method": false}, "notes_on_the_results": {"notes": ["Spin–orbit coupling, which is left out, takes much of r²SCAN's gap, so the real masses may be far from these, and even several times lighter.", "Electrons, whose edge lies at Γ: 40.2 mₑ along b, 55 at 5° from [101] and 110 at 21° from [10−1], with a harmonic mean of 57. Their density-of-states mass, that of one band with both spins which would hold as many carriers as all their valleys do, is 12.8 mₑ. At the edge's own wavevector, the next band of its spin lies 0.12 eV higher. Among the states within 0.1 eV of the edge, that vertical distance falls to zero. The other spin's edge lies about 2.57 eV higher.", "Holes, whose edge lies at Γ: 38.9 mₑ along b, 730 at 20° from c and 1500 at 20° from the normal to the bc plane, with a harmonic mean of 110. Their density-of-states mass, that of one band with both spins which would hold as many carriers as all their valleys do, is 20.2 mₑ. At the edge's own wavevector, the next band of its spin lies 0.06 eV lower. Among the states within 0.1 eV of the edge, that vertical distance falls to zero. The other spin's edge lies about 3.46 eV lower.", "The gap of these bands, 0.77 eV, is well under HSE06's, 3.66, so their edges may be other states than the real ones, or have other shapes.", "The remaining notes are on the crystal's structure and ground state.", "The magnetic order is undecided, since the lowest states are too close to rank with confidence."], "on_the_method": {"known_error": "We have no test on magnets or on bands as narrow as its electrons' and holes', whose masses depend strongly on the functional, and whose real carriers often hop as small polarons."}}, "run_times": {"this_property": ["r²SCAN single point with band energies, 4 runs (18 atoms, 144 k-points, spin-polarised): from 56 s (bands at 32 k-points) to 1.9 min (bands at 320 k-points) on 16 vCPUs (AMD EPYC), summing to 5.5 min.", "BoltzTraP2, band interpolation and Boltzmann transport (18 atoms, 8 bands, 63 irreducible k-points): 4 s on 4 vCPUs (AMD EPYC).", "Together these used 89 vCPU-minutes."]}}